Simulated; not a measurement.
{"formula": "Zn3Se2S", "space_group": "Cc", "property": "point defect", "of": {"defect": "Se vacancy", "site": ["Se", "4a", 0.3826, 0.2521, 0.6334]}, "method": {"name": "r²SCAN supercell at one k-point, searched from several starting structures in PBEsol, corrected for its size, and set against HSE06's band edges", "program": "VASP 6.6.1, with our DFT code for the band edges and the permittivity, and pydefect 0.10.1 for the correction", "known_error": "Seven anion vacancies' levels were 0.6 eV from measured ones on average; formation energies were 0.5 eV off for Schottky and Frenkel pairs, nearly all in halides, and a like calculation of neutral oxygen vacancies was 0.8 eV off."}, "notes": ["The remaining notes are on the crystal's structure and ground state.", "The gap in r²SCAN is typically 20 to 30% too narrow, by our tests."], "caution": "Some of these results are doubtful; see the notes after them.", "values": {"host_band_gap_eV": 2.67, "stable_charges": [2, 0], "further_charges_may_be_stable": true, "transition_levels": [{"charges": "+2/0", "above_valence_band_eV": 1.42, "below_conduction_band_eV": 1.25}], "formation_energy_with_fermi_level_at_valence_band_top_eV": {"+2": -0.6, "+1": 1.25, "0": 2.23}, "formation_energy_with_fermi_level_in_mid_gap_eV": 2.07, "growth_for_these_energies": {"favours_the_defect": "most", "chemical_potentials_from_elements_at_0_K_eV": {"Se": -1.7}, "in_equilibrium_with": ["the phases into which the crystal would decompose, in its place", "elemental Zn", "solid ZnSe from the Materials Project"]}, "opposite_growth": {"chemical_potentials_from_elements_at_0_K_eV": {"Se": 0.0}, "in_equilibrium_with": ["the phases into which the crystal would decompose, in its place", "elemental Se"], "adds_to_formation_energy_eV": 1.7}, "capture_of_a_carrier": {"charge_before": 1, "captures": "electron", "zero_phonon_line_eV": 1.68, "relaxation_energy_eV": 1.17, "mean_phonon_energy_meV": 12, "huang_rhys_factor": 97.5, "classical_barrier_to_nonradiative_capture_eV": 0.05, "emission_peak_if_radiative_eV": null, "emission_width_at_300_K_eV": null}}, "structure": {"cell": {"a": 6.825, "b": 11.823, "c": 6.822, "beta": 109.44}, "sites": [["Zn", "4a", 0, 0.0775, 0], ["Zn", "4a", 0.0034, 0.2432, 0.513], ["Zn", "4a", 0.0186, 0.4165, 0.0135], ["Se", "4a", 0.3817, 0.084, 0.1335], ["Se", "4a", 0.3826, 0.2521, 0.6334], ["S", "4a", 0.3823, 0.4187, 0.1342]], "relaxed_in": "r²SCAN", "starting_structure": "a calculated one from the Alexandria database"}, "ground_state": {"method": "r²SCAN", "program": "our DFT code", "energy_above_hull_meV_per_atom": 5, "magnetic_order": "none"}, "notes_on_the_results": {"notes": ["Charges from +2 to 0 were calculated, in a supercell of 48 atoms whose images lie 10.4 Å apart. There, at one mean-value k-point, away from Γ, VASP relaxed eight defect structures with PBEsol, and then, with r²SCAN, the best at each charge that the defect held. A relaxation stops, often at its first step in the second functional, once it is predicted to gain under 4 meV more in the first or 8 meV in the second, and that gain is counted. One that runs out of steps may have up to 50 meV left. The size correction (after Kumagai and Oba) uses a static permittivity of 9.2. Of two sites it is on the one that is lowest at a charge of +2, by 0.00 eV in PBEsol. Its other charges were started only there, and on another site its levels may differ.", "Aligned by the mean electrostatic potential, HSE06's valence-band top lies 0.36 eV below r²SCAN's, and its conduction-band bottom 0.21 eV above r²SCAN's, whose gap is 2.10 eV with the supercell's settings. Unless it is said below, a deep level stays put while those edges move, so its depth changes by that edge's shift.", "The level (+2/0) takes more than one electron at once (negative U), and there the charge +1 lies 0.43 eV higher.", "At a charge of +2, its 4 nearest Zn (at first 2.45 Å away) move about 0.55 Å outwards. At a charge of 0, its 4 nearest Zn (at first 2.45 Å away) move by up to 0.4 Å outwards and 0.7 Å inwards.", "These energies put the crystal 5 meV per atom above its competing phases of other formulas, which is within the functional's error, so it is taken as level with them, which narrows the chemical potentials' range or fixes them.", "At a charge of +1 the defect can capture an electron from the conduction-band bottom, which frees 1.68 eV. The atoms then move, by 7.9 amu^½ Å in mass-weighted distance, and give 1.17 eV to phonons, so the emission peaks at 0.51 eV. Of that relaxation, 0.10 eV is the correction for the cell's size, mostly for the ions' polarisation beyond it. The motion and its forces are only those within the cell. By the forces that set off that motion, the phonons' mean energy is 12 meV, and so the Huang–Rhys factor is 97. That makes the band 0.28 eV wide at half its height in the cold, and 0.59 eV at 300 K. The two states' parabolas cross 0.05 eV up, which is the classical barrier to capture without light. Any error in HSE06's gap passes into these energies. This capture is at the level (+1/0), 0.99 eV above the valence-band top and 1.68 eV below the conduction-band bottom. That isn't among the levels above, since the state at a charge of +1 misses being stable by 0.43 eV where it comes nearest. In that state, with one unpaired electron and 42% of the atoms' spin on two Zn, its 4 nearest Zn (at first 2.45 Å away) move by up to 0.4 Å outwards and 0.1 Å inwards. Stiff modes rule the phonons' mean energy, so the Huang–Rhys factor is a lower bound. By these energies so much of what the capture frees goes to phonons that it would hardly give light, so its peak and width are only for information. In our tests in GaN, this method's emission peaks were 0.15 to 0.9 eV too low.", "No run was made at a negative charge, since the search stops where PBEsol shows no level of the defect's own for more electrons, so such a state isn't ruled out.", "With the Fermi level at the conduction-band bottom, S on Se's site and a distant vacancy of S together cost 0.6 eV less, so there this vacancy may turn into such a pair. A separate search, for the crystal's doping limits, found this defect lower, with a formation energy at the valence-band top of 4.71 eV at a charge of −1 and 6.91 eV at −2, though perhaps on another site. So a stable charge or a level may be missing or wrong here.", "With the Fermi level less than 0.30 eV above the valence-band top its energy is below zero, so it would form until it had pushed the Fermi level back.", "HSE06 often makes so wide a gap too narrow, by a few tenths of an eV or, in the widest, by over 2 eV, so levels may lie further from one edge or both than is given, and one just inside the true gap may be missed. The edges' error also passes into the formation energies of charged states, and of those with a shallow or localised carrier."]}, "run_times": {"this_property": ["Our DFT code, r²SCAN single point (12 atoms, 36 k-points): 8 s on 4 vCPUs (AMD EPYC 9R45).", "Our DFT code, HSE06 single point with band energies (12 atoms, 36 k-points, bands at 1 k-point): 87 s on 16 vCPUs (AMD EPYC).", "Our DFT code, r²SCAN single point with band energies (12 atoms, 80 k-points, bands at 4 k-points): 19 s on 4 vCPUs (Intel Xeon).", "Our DFT code, r²SCAN DFPT Γ-point phonons, permittivity and Born charges with their ground state (12 atoms, 4×4×4 k-mesh, 6×6×6 k-mesh for the density and further k-points of its own for the field's response): 2.6 min on 16 vCPUs (AMD EPYC).", "pydefect, finite-size charge corrections, 8 runs: 2 s each on 4 vCPUs, summing to 16 s.", "Its runs, timed or not, include those on the perfect crystal, and any on an element, but not those behind its hull of competing phases."]}}